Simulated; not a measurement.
{"formula": "Ca3SiO", "space_group": "Imma", "property": "point defect", "of": {"defect": "O on Si's site"}, "method": {"name": "HSE06 supercell at one k-point, with the atoms held where r²SCAN left them after a search in PBEsol, and corrected for its size", "program": "VASP 6.6.1, with our DFT code for the band gap and the permittivities, and pydefect 0.10.1 for the correction", "known_error": "This sort of defect wasn't checked systematically, but donors' levels deeper than 0.1 eV were 0.3 eV from measured ones on average, and anion vacancies' 0.5 eV."}, "notes": ["Charges from +2 to 0 were calculated, in a supercell of 60 atoms whose images lie 11.5 Å apart. There, at one mean-value k-point, away from Γ, VASP relaxed nine defect structures with PBEsol, and then, with r²SCAN, the best at each charge that the defect held. A relaxation stops, often at its first step in the second functional, once it is predicted to gain under 4 meV more in the first or 8 meV in the second, and that gain is counted. One that runs out of steps may have up to 50 meV left. The size correction (after Kumagai and Oba) uses a static permittivity of 28 to 32 by axis, from our DFT code's perturbation theory with r²SCAN. That functional gives this crystal a direct gap of only 0.30 eV, so the permittivity is a rough one, from a coarse k-mesh that avoids the points of high symmetry.", "Only the nearest neighbours are listed, so longer bonds may be left out.", "The remaining notes are on the crystal's structure and ground state.", "A measured crystal that otherwise matches it is reported with a distortion to a lower symmetry, which the calculated one lacks."], "caution": "Some of these results are doubtful; see the notes after them.", "values": {"host_band_gap_eV": 0.59, "stable_charges": [1, 0], "further_charges_may_be_stable": true, "transition_levels": [{"charges": "+1/0", "above_valence_band_eV": 0.31, "below_conduction_band_eV": 0.28}]}, "structure": {"cell": {"a": 6.636, "b": 9.387, "c": 6.659}, "sites": [["Ca", "4e", 0, 0.25, 0.0361], ["Ca", "8g", 0.25, 0.5184, 0.25], ["Si", "4e", 0, 0.25, 0.501], ["O", "4a", 0, 0, 0]], "relaxed_in": "r²SCAN", "starting_structure": "a calculated one from the Materials Project"}, "ground_state": {"method": "r²SCAN", "program": "our DFT code", "energy_above_hull_meV_per_atom": 0, "magnetic_order": "none"}, "notes_on_the_results": {"notes": ["VASP then ran HSE06 on three of the defect's structures and on the perfect cell, with the atoms held. Those are the states that were stable in r²SCAN or might become so, and the hybrid hasn't tested any other charge. The valence-band top is the perfect cell's highest level, moved by r²SCAN's step from its k-point to the true top, and the gap of 0.6 eV is HSE06's by our DFT code.", "As the Fermi level rises through the gap, the defect's charge goes from +1 to 0. (+1/0) lies 0.31 eV above the valence-band top and 0.28 eV below the conduction-band bottom. No negative state was found to be stable in the gap.", "Counting from the valence-band top, the study from r²SCAN's energies, in the same gap, has (+1/0) at 0.33 eV.", "At a charge of +1, with one unpaired electron and 35% of the atoms' spin on one O and one Ca, it has 5 Ca at 2.28 to 2.40 Å, where Si had 12 Ca at 3.10 to 3.56 Å (of which 7 Ca are now 4.07 to 4.75 Å away), and lies 1.5 Å off the site. At a charge of 0, it has 5 Ca at 2.21 to 2.36 Å, where Si had 12 Ca at 3.10 to 3.56 Å (of which 7 Ca are now 4.11 to 4.80 Å away), and lies 1.7 Å off the site.", "No run was made at a negative charge, since the search stops where PBEsol shows no level of the defect's own for more electrons, so such a state isn't ruled out.", "The remaining notes are on the crystal's structure and ground state.", "In r²SCAN, a gap as narrow as this crystal's is often half the real one, or less."]}, "run_times": {"this_property": ["Our DFT code, r²SCAN single point (10 atoms, 48 k-points): 4 s on 4 vCPUs (AMD EPYC).", "Our DFT code, HSE06 single point (10 atoms, 4×4×4 k-mesh): 19 s on 16 vCPUs (AMD EPYC).", "Our DFT code, r²SCAN single point with band energies (10 atoms, 108 k-points, bands at 4 k-points): 10 s on 4 vCPUs (AMD EPYC).", "Our DFT code, r²SCAN DFPT permittivity and Born charges with their ground state (10 atoms, 48 k-points): 64 s on 16 vCPUs (AMD EPYC).", "Our DFT code, r²SCAN DFPT Γ-point phonons with their ground state (10 atoms, 48 k-points): 5.3 min on 16 vCPUs (AMD EPYC).", "pydefect, finite-size charge corrections, 8 runs: 1 to 2 s each on 4 vCPUs (AMD EPYC), summing to 15 s.", "Its runs, timed or not, include those on the perfect crystal, and the semilocal search for the defect's structures."]}}